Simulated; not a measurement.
{"formula": "LaHo3S6", "space_group": "P2_1/m", "property": "electric field gradients and quadrupole couplings", "method": {"name": "r²SCAN", "program": "our DFT code", "known_error": "In our tests on 74 crystals, 83 quadrupole couplings of various elements lay typically 10% from the measured ones, and within 25% four times in five, though small ones can be far off."}, "notes": ["The gradients are for atoms at rest. Vzz is the tensor's principal value of largest size. A coupling is the size of eQVzz/h, for the isotope's tabulated quadrupole moment Q (Stone, IAEA, INDC(NDS)-0833, 2021). A site's number counts its element's sites in the structure's order.", "Any hyperfine field from the 4f moments of Ho is left out.", "The remaining notes are on the crystal's structure and ground state.", "Ho is calculated as trivalent, with its 4f electrons held in the core, so their moment and levels are left out. Its PAW file is pslibrary's, regenerated with an added f projector that was set by agreement with VASP.", "The gap in r²SCAN is typically 20 to 30% too narrow, by our tests."], "caution": "Some of these results are doubtful; see the notes after them.", "values": {"sites": {"La": {"Vzz_1e21_V_per_m2": -3.73, "asymmetry": 0.4, "Vzz_axis": "at 83° to its shortest bond (to S)", "isotope": "139La", "quadrupole_coupling_size_MHz": 18.6, "highest_NQR_line_MHz": 3.92}, "Ho1": {"Vzz_1e21_V_per_m2": null}, "Ho2": {"Vzz_1e21_V_per_m2": null}, "Ho3": {"Vzz_1e21_V_per_m2": null}, "S1": {"Vzz_1e21_V_per_m2": -2.94, "asymmetry": 0.03, "isotope": "33S", "quadrupole_coupling_size_MHz": 4.94, "highest_NQR_line_MHz": 2.47}, "S2": {"Vzz_1e21_V_per_m2": -0.67, "asymmetry": 0.84, "isotope": "33S", "quadrupole_coupling_size_MHz": 1.12, "highest_NQR_line_MHz": 0.623}, "S3": {"Vzz_1e21_V_per_m2": 0.94, "asymmetry": 0.05, "isotope": "33S", "quadrupole_coupling_size_MHz": 1.58, "highest_NQR_line_MHz": 0.79}, "S4": {"Vzz_1e21_V_per_m2": -2.03, "asymmetry": 0.41, "isotope": "33S", "quadrupole_coupling_size_MHz": 3.41, "highest_NQR_line_MHz": 1.76}, "S5": {"Vzz_1e21_V_per_m2": -1.48, "asymmetry": 0.75, "isotope": "33S", "quadrupole_coupling_size_MHz": 2.48, "highest_NQR_line_MHz": 1.35}, "S6": {"Vzz_1e21_V_per_m2": -3.24, "asymmetry": 0.13, "isotope": "33S", "quadrupole_coupling_size_MHz": 5.43, "highest_NQR_line_MHz": 2.72}}}, "structure": {"cell": {"a": 11.066, "b": 3.997, "c": 11.337, "beta": 108.82}, "sites": [["La", "2e", 0.0512, 0.25, 0.1955], ["Ho", "2e", 0.1613, 0.25, 0.588], ["Ho", "2e", 0.4451, 0.25, 0.3334], ["Ho", "2e", 0.6788, 0.25, 0.0012], ["S", "2e", 0.1211, 0.25, 0.9632], ["S", "2e", 0.393, 0.25, 0.5563], ["S", "2e", 0.478, 0.25, 0.111], ["S", "2e", 0.7298, 0.25, 0.7702], ["S", "2e", 0.8017, 0.25, 0.2513], ["S", "2e", 0.9178, 0.25, 0.5916]], "relaxed_in": "r²SCAN", "starting_structure": "a calculated one from the Materials Project"}, "ground_state": {"method": "r²SCAN", "program": "our DFT code", "energy_above_hull_meV_per_atom": 0, "magnetic_order_without_4f_moments": "none"}, "notes_on_the_results": {"notes": ["In 10²¹ V/m², Vzz comes out as +5.71 (asymmetry 0.28) at Ho1, +6.77 (asymmetry 0.68) at Ho2 and −7.21 (asymmetry 0.15) at Ho3. That isn't given as a value, since the 4f electrons are frozen as a round shell, which leaves out their own gradient.", "Where the asymmetry is near 1, Vzz's sign and axis say little."]}, "run_times": {"this_property": ["Our DFT code, r²SCAN single point with electric field gradients (20 atoms, 84 k-points): 12 s on 16 vCPUs (AMD EPYC)."]}}